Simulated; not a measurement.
{"formula": "RbFePaO4", "space_group": "Imma", "property": "magnetic ground state among collinear orders", "method": {"name": "r²SCAN+U (U = 2.5 eV on Fe)", "program": "dft", "known_error": "On oxides and halides with a U in our tests, it told rightly whether a magnet has a net moment or is an antiferromagnet in 158 of 184, missed measured ordered moments by 0.3 μB on average, and gave an order to 10 of 11 that really have none."}, "notes": ["The moments are spins alone, and a site's is that within a sphere whose radius is about 0.4 of its atom's shortest bond.", "A label such as O1 counts that element's sites, in the structure's order.", "The values with spin–orbit coupling rest on a further run, with no atom moved and the spins started along c. All the others leave it out.", "Few compounds of Pa have been made, so a missing competing phase is likelier than usual.", "In our tests on oxides, the gap in r²SCAN with a U missed measured ones by 0.5 eV on average, and was about as often too wide as too narrow."], "caution": "Some of these results are doubtful; see the notes after them.", "values": {"magnetic_order": "antiferromagnetic", "kind_of_order_is_decided_in_this_method": false, "net_moment_μB_per_formula_unit": 0.0, "site_moments_μB": {"Fe": [3.41, -3.41], "O1": [0.05, -0.05], "O2": [0.06, -0.06]}, "with_spin_orbit": {"sizes_of_spin_moments_μB": {"Fe": 3.41}}, "without_it_on_the_same_k_points": {"sizes_of_spin_moments_μB": {"Fe": 3.41}}, "list_of_orders": [{"order": "the ground state's order (spins opposed in none of the Fe–Fe pairs at 3.84 Å, all at 5.53 Å and none at 7.36 Å)", "energy_meV_per_magnetic_atom": -0.4}, {"order": "spins opposed in none of the Fe–Fe pairs at 3.84 Å, half at 5.53 Å and all at 7.36 Å", "energy_meV_per_magnetic_atom": -0.2}, {"order": "parallel spins", "energy_meV_per_magnetic_atom": 0}, {"order": "spins opposed in half of the Fe–Fe pairs at 3.84 Å, half at 5.53 Å and all at 7.36 Å", "energy_meV_per_magnetic_atom": 1.0}, {"order": "spins opposed in all of the Fe–Fe pairs at 3.84 Å, all at 5.53 Å and none at 7.36 Å", "energy_meV_per_magnetic_atom": 2.1}]}, "structure": {"cell": {"a": 7.361, "b": 7.679, "c": 8.254}, "sites": [["Rb", "4e", 0, 0.25, 0.6658], ["Fe", "4a", 0, 0, 0], ["Pa", "4c", 0.25, 0.25, 0.25], ["O", "8h", 0, 0.0725, 0.24], ["O", "8i", 0.195, 0.25, 0.0074]], "relaxed_in": "r²SCAN+U (U = 2.5 eV on Fe)", "starting_structure": "a calculated one from the Alexandria database"}, "ground_state": {"method": "r²SCAN+U", "program": "dft", "energy_above_hull_meV_per_atom": 229}, "notes_on_the_results": {"notes": ["By their coarse meshes of k-points, the list's energies can be several meV off.", "The lowest calculated mixture of competing phases rests on the fitted energy of Fe, with which that metal's compounds are usually off by 0.1 eV for each of its atoms, and seldom by over 0.3. Alloys and other metal-rich compounds of Fe are left out in r²SCAN+U, and one of them might lower the mixture.", "The magnetic order is undecided, since the lowest states are too close to rank with confidence. One of them has a net moment of 4.0 μB per formula unit, and the values are for another. Spins are parallel out to 3.84 Å, and opposed in all of the Fe–Fe pairs at 5.53 Å and in all at 6.73 Å. The spins form alternating (001) layers, 4.1 Å apart.", "This is the lowest state found from nine collinear starts. The list's distances and energies, per Fe, are from rougher runs with fewer k-points, on the structure relaxed from parallel spins. With the full k-points, and relaxed only where that promised a gain, this state lies 0.4 meV per Fe below parallel spins. Relaxing this order promised next to no gain, so its structure is the one to which the parallel start relaxed. In the rougher runs, an opposed order at +2.1 meV per Fe has a gap in r²SCAN+U that is 0.12 eV narrower than parallel spins'. The list leaves out further states, from +1.0 up.", "The electrons with a U may settle in several states, and this is the lowest that a search found in this cell."]}}